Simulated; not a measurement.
{"formula": "Li2Mg2(SO4)3", "space_group": "Pbcn", "property": "point defect", "of": {"defect": "interstitial H"}, "method": {"name": "HSE06 supercell at one k-point, with the atoms held where r²SCAN left them after a search in PBEsol, and corrected for its size", "program": "VASP 6.6.1, with our DFT code for the band gap and the permittivities, and pydefect 0.10.1 for the correction", "known_error": "Hydrogen's levels were 0.09 eV from measured ones on average in eight semiconductors, though in wide gaps it came out deep where a shallow state is also seen."}, "notes": ["Charges from +1 to −1 were calculated, in a supercell of 76 atoms whose images lie 8.6 Å apart. There, at one mean-value k-point, away from Γ, VASP relaxed eleven defect structures with PBEsol, and then, with r²SCAN, the best at each charge that the defect held. A relaxation stops, often at its first step in the second functional, once it is predicted to gain under 4 meV more in the first or 8 meV in the second, and that gain is counted. One that runs out of steps may have up to 50 meV left. The size correction (after Kumagai and Oba) uses a static permittivity of 5.2 to 5.5 by axis.", "Only its likeliest places were calculated, so a lower one may have been missed. Only the nearest neighbours are listed, so longer bonds may be left out.", "The remaining notes are on the crystal's structure and ground state.", "The gap in r²SCAN is typically 20 to 30% too narrow, by our tests."], "caution": "Some of these results are doubtful; see the notes after them.", "values": {"host_band_gap_eV": 7.77, "stable_charges": [1, -1], "transition_levels": [{"charges": "+1/-1", "above_valence_band_eV": 4.35, "below_conduction_band_eV": 3.42}]}, "structure": {"cell": {"a": 12.143, "b": 8.56, "c": 8.707}, "sites": [["Li", "8d", 0.1808, 0.2146, 0.2233], ["Mg", "8d", 0.1106, 0.2542, 0.5417], ["S", "4c", 0, 0.4528, 0.25], ["S", "8d", 0.1484, 0.1049, 0.8953], ["O", "8d", 0.0353, 0.1483, 0.9305], ["O", "8d", 0.0629, 0.4535, 0.6412], ["O", "8d", 0.0786, 0.3491, 0.332], ["O", "8d", 0.16, 0.0672, 0.3925], ["O", "8d", 0.1819, 0.1671, 0.7432], ["O", "8d", 0.2226, 0.1697, 0.015]], "relaxed_in": "r²SCAN", "starting_structure": "a measured one from the Crystallography Open Database"}, "ground_state": {"method": "r²SCAN", "program": "our DFT code", "energy_above_hull_meV_per_atom": 0, "magnetic_order": "none"}, "notes_on_the_results": {"notes": ["VASP then ran HSE06 on four of the defect's structures and on the perfect cell, with the atoms held. Those are the states that were stable in r²SCAN or might become so, and the hybrid hasn't tested any other charge. The valence-band top is the perfect cell's highest level, moved by r²SCAN's step from its k-point to the true top, and the gap of 7.8 eV is HSE06's by our DFT code.", "As the Fermi level rises through the gap, the defect's charge goes from +1 to −1. (+1/−1) lies 4.35 eV above the valence-band top and 3.42 eV below the conduction-band bottom. It takes more than one electron at once (negative U), and there the charge 0 lies 0.93 eV higher.", "Counting from the valence-band top, the study from r²SCAN's energies, in the same gap, has (+1/−1) at 4.20 eV.", "At a charge of +1, it has 2 O at 1.17 to 1.25 Å. At a charge of −1, it has 1 O at 0.97 Å, and one O atom has moved 1.2 Å off its site.", "In r²SCAN the lowest state at a charge of −1 came from the proton's own structure, and lies 1.28 eV below the best from the other starting structures.", "HSE06 often makes so wide a gap too narrow, by a few tenths of an eV or, in the widest, by over 2 eV, so levels may lie further from one edge or both than is given, and one just inside the true gap may be missed."]}, "run_times": {"this_property": ["Our DFT code, r²SCAN single point (76 atoms, 18 k-points): 9 s on 16 vCPUs (AMD EPYC).", "Our DFT code, HSE06 single point (76 atoms, 8 k-points): 5.8 min on 32 vCPUs (Intel Xeon).", "Our DFT code, r²SCAN single point with band energies (76 atoms, 24 k-points, bands at 4 k-points): 12 s on 16 vCPUs (AMD EPYC).", "Our DFT code, r²SCAN DFPT Γ-point phonons, permittivity and Born charges with their ground state (76 atoms, 18 k-points, further k-points of its own for the field's response): 9.7 min on 16 vCPUs (Intel Xeon).", "pydefect, finite-size charge corrections, 15 runs: 2 to 4 s each on 4 vCPUs (AMD EPYC), summing to 42 s.", "Its runs, timed or not, include those on the perfect crystal, and the semilocal search for the defect's structures."]}}